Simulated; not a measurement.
{"film": "amorphous In–Ga oxide (In:Ga = 3:1)", "defect": "one added H", "series": "Added H atoms in amorphous In–Ga oxide (In:Ga = 3:1), from site to site", "method": "Plane-wave PAW DFT in our DFT code, at the one k-point (¼, ¼, ¼) and at the film's own fixed lattice. r²SCAN found the structures, with the middle of a smooth cutoff at 330 eV in the searches and then at 540 eV. HSE06, DD-PBE0 and HISS are single points at those structures, at 510 eV. DD-PBE0 has 1/ε∞ = 0.255 of exact exchange, by the film's calculated ε∞, and HISS is a double range-separated hybrid. An even number of electrons was relaxed without spin, and then tested for a lower magnetic state in r²SCAN, but in the hybrids only at saddles with a narrow gap. \"HSE06, relaxed\" is no single point, but has each structure converged again in HSE06. At each charge DFT relaxed starting structures about the site, and for a full shell that stayed there a learned potential proposed more. The lowest form at the site was taken, which needn't be the lowest in the cell. Where hops were searched, it then settled, step by step, into any lower minimum that it reaches with its electrons kept, either over less than 0.2 eV or, if that minimum is no hop away, by a way no higher than its lowest hop. Values are for the settled form unless they say otherwise. H was searched throughout one sphere, of radius 3.5 Å about an O, so its forms lie at different places. At +1 it's a hydroxyl. At −1 it was searched as H⁻ on metal, and separately as a hydroxyl beside two electrons that metals trap within 4.2 Å of the H, and a level takes the lower of those in each method unless it says otherwise. That second search mostly began by drawing two metals together as the O between them made way. It had no learned potential, hops or settling, so how fast its form arises is unknown, and charge 0 wasn't started from it. A formation energy has the Fermi level at the conduction edge, counts O from ½O₂ and H from ½H₂ at rest, and has Kumagai and Oba's correction for a charge's images. A level (q/q′) is the Fermi level at which those charges tie. Levels are counted from the same method's conduction edge in the perfect cell, with its atoms at rest, so a negative one is in the gap and a positive one in the band. That edge is at Γ, from a 2×2×2 mesh. Electrons that spread over more than a quarter of the atoms are the band's, and give no value. Atoms' shares and charges, lengths and harmonic wavenumbers are r²SCAN's. A free energy adds the ideal gas and three modes for each atom that comes or goes, and no other change in the film's vibrations or edges. To see whether the glass itself had relaxed, each full shell's form was undone, with any missing O put back in the best of up to 25 holes. A form one hop away wasn't, and may include such a gain. It's the end of one of the lowest few hops, and others may end lower. In, Ga and Zn count as bonded to O within 2.65, 2.35 and 2.5 Å, and to H within 2.45, 2.2 and 2.25. A bond to O is broken or made if it passes that by 0.15 Å on both sides. Coordinates are in Å from the O, the vacant site, the H or the middle of two H.", "film's_making": "The film is modelled by 8 cubic, periodic and stoichiometric cells of 180 atoms, with no surface and no hydrogen of their own. A learned potential cooled each from a melt, at 10 K/ps from 1,900 to 700 K, at no pressure. r²SCAN relaxed the cells to zero pressure, though a cube keeps a shear stress of about 1 GPa, and aged them: it put a vacancy (neutral, and +2) or a proton at each O, or a hydride beside each metal atom, relaxed, undid that and relaxed again, and kept any form that was over 0.04 eV lower with no O–O or metal–metal bond. A wider search can still find lower ones. A sputtered or ALD film isn't made so, and its structure may differ.", "known_errors": "At 34 sites r²SCAN's search was repeated with twice the effort and another seed. Of their 60 forms, 49 kept their energy within 0.05 eV. Seven came out lower, by up to 0.4 eV (about 30% of r²SCAN's gap), and four higher, by up to 0.75. Forms in five compositions were relaxed again in cells eight times as large, in r²SCAN at the lower cutoff and with no new search. Some bare vacancies then gave their electrons to the band, and fell by 0.4 to 1.5 eV (30% of r²SCAN's gap or more), so the small cell can hold forms that a film wouldn't. They were all three neutral ones whose filled level lay within 0.3 eV of the conduction edge, three of 13 from there to 0.7, and seven of nine at +1 within 0.6, but none of 13 deeper forms. With electrons kept at the defect, 39 levels moved by 0.05 eV (root mean square; 4% of that gap), and 81 formation energies by 0.06, but 20 others, in which more than five atoms move over 0.5 Å, by 0.18 (15%). At the same structures, 16 r²SCAN levels differed in VASP by 0.04 eV, and 40 formation energies by 0.07 (root mean squares; 3 and 5% of the gap). From each method's conduction edge, 29 levels lay on average 0.57 eV higher in r²SCAN than in the RPA with G₀W₀'s edge, and 0.40 higher in HSE06 (19 and 14% of G₀W₀'s gap). DD-PBE0's and HISS's differed from the RPA's by 2 and 5% of it (root mean squares), though their gaps are 17% wider. Those tests were made before the hydroxyl was searched at −1. With about twice the starts its energy stayed within 0.05 eV at 17 of 24 sites, fell at six, by up to 0.3 eV (about 25% of r²SCAN's gap), and rose at one, by 0.4. A site then also starts from the whole cell's other minima, which lowered about one in eight, by a median of 0.3 eV and up to 1.2. Others may be missed by as much. In cells eight times as large, 20 forms with two electrons trapped beside one H were relaxed again too. Five of the nine whose filled level lay over r²SCAN's conduction edge or within 0.3 eV of it gave them to the band, but none of 11 deeper ones. With their electrons kept, their levels moved by 0.05 eV (root mean square; 3% of r²SCAN's gap). With the hydroxyl, 13 r²SCAN levels differed in VASP by 0.02 eV (2% of the gap), and 11 lay on average 0.57 eV over the RPA's, HSE06's 0.36 over, DD-PBE0's 0.04 under and HISS's 0.06 over (19, 12, 1 and 2% of G₀W₀'s gap). The correction for images puts its whole charge at the H, which by a model of two point charges lowers its level by about 0.02 eV.", "lab_check": "We found no measured thermodynamic level or formation energy of this defect in an amorphous film, so those and their trends with composition are unchecked. r²SCAN and HSE06 make H a shallow donor in crystalline ZnO, In₂O₃ and β-Ga₂O₃, as H or muonium is observed to be, while DD-PBE0 and HISS put its (+1/−1) level 0.3 eV under β-Ga₂O₃'s conduction edge. In dense amorphous InGaZnO₄ each method makes the lowest H⁺ stabler than the lowest H⁻ up to the conduction edge, in all eight cells, and in HSE06 no neutral atom was stable at any of 58 sites, as measured carriers and muons imply. A hydroxyl beside two trapped electrons, which was searched after that check, is stabler than the cell's lowest H⁺ at the edge in one of them in DD-PBE0 and HISS, and in none in r²SCAN or HSE06. With no bar set, H⁻'s filled level there (at the 50 or so sites where it stood out from the valence band) was on average 27% shallower in HSE06 than a measured state that grows with H but may be OH's, and 3 to 6% deeper in HISS and DD-PBE0. Five of hydrogen's harmonic wavenumbers in crystalline ZnO and In₂O₃ were 5.3% from measured ones in r²SCAN (root mean square, with the stretches' anharmonicity taken out), which just misses our bar of 5%. HSE06's gap of amorphous InGaZnO₄ is 21% under measured ones, and DD-PBE0's and HISS's are 8 to 9% over.", "cell": {"atoms": "In54 Ga18 O108", "side_Å": 13.21, "film's_density_g/cm³": 6.51}, "site": "cell 5, site 89, an O that was chosen at random, apart from its cell's others", "cell's_gap_eV": {"r²SCAN": 1.24, "HSE06": 2.21, "DD-PBE0": 2.95, "HISS": 3.14, "HSE06, relaxed": 2.24}, "calculated_static_permittivity_in_the_correction": 15.0, "charges": [{"charge": "+1", "starting_structures": "59, of which 16 went to another place or bonding", "hydrogen_is": "a hydroxyl", "hydrogen": [{"nearest_O_Å": 1.022, "next_O_Å": 1.49, "between_those_O_Å": 2.51, "nearest_O's_metals": "In at 2.18 Å (6 O), In at 2.20 Å (6 O), In at 2.24 Å (6 O)", "Bader_charge_e": 0.62}], "from_the_chosen_site_Å": 2.85, "film's_change": {"furthest_move": "In by 0.51 Å", "move_over_0.5_Å": "1 In", "bonds_broken": "1 In–O"}, "atoms_within_3.5_Å_xyz": "H 0.00 0.00 0.00; O -0.91 0.31 0.35; O 1.35 -0.38 -0.50; In 0.15 -2.01 -1.33; In 0.06 1.71 1.71; O -1.21 -0.53 -2.37; O -0.37 -2.00 1.86; O 1.16 2.54 -0.13; In -2.49 0.64 -1.14; In 2.14 1.22 -1.53; O 1.69 0.51 2.32; In -2.13 -0.89 1.80; In 2.85 -0.97 0.94; O -1.42 2.19 -2.16", "H's_wavenumbers_cm⁻¹": [2579, 1323, 1036], "formation_energy_eV": {"r²SCAN": -0.82, "HSE06": -0.68, "DD-PBE0": -0.36, "HISS": -0.3, "HSE06, relaxed": -0.65}, "of_which_the_images'_correction_in_r²SCAN_eV": 0.1, "a_lower_form_one_hop_away": {"hop": "the proton moves to another O", "barrier_in_r²SCAN_eV": 0.55, "formation_energy_eV": {"r²SCAN": -1.1, "HSE06": -0.98, "DD-PBE0": -0.66, "HISS": -0.65, "HSE06, relaxed": -0.95}}, "to_add_for_a_free_energy_eV": {"for its H, against 0.05 bar of H₂": {"100 °C": 0.42, "250 °C": 0.55}}}, {"charge": "0", "searched_without": "any start from the hydroxyl beside trapped electrons, which with one electron may be a form too, and the lowest", "starting_structures": "2, of which 1 trapped their charge elsewhere in the film and 1 gave electrons to the conduction band", "no_form": "r²SCAN found none here, and the hybrids weren't tried."}, {"charge": "−1", "searched_as": "H⁻ on metal", "starting_structures": "45, of which 2 went to another place or bonding and 18 gave electrons to the conduction band", "hydrogen_is": "H on metal", "hydrogen": [{"nearest_O_Å": 2.51, "its_metals": "In at 1.79 Å (4 O), In at 1.88 Å (5 O)", "Bader_charge_e": -0.42}], "from_the_chosen_site_Å": 3.19, "film's_change": {"furthest_move": "O by 0.96 Å", "move_over_0.5_Å": "1 O", "bonds_broken": "1 In–O", "bonds_made": "1 In–O"}, "atoms_within_3.5_Å_xyz": "H 0.00 0.00 0.00; In 0.84 1.48 0.58; In -1.33 -1.09 0.76; O -0.59 2.27 -0.89; O 0.36 -1.26 2.16; O 0.73 -0.29 -2.44; O -0.08 -2.60 -0.44; O -2.30 -0.77 -1.14; O 2.80 -0.79 -0.31; In 1.68 -2.35 0.70; In -0.52 -1.95 -2.35; In -1.99 1.08 -2.15; O 2.23 0.98 2.09; O 2.18 2.16 -0.96; O -0.22 2.50 2.03; O -2.45 0.19 2.11", "H's_wavenumbers_cm⁻¹": [1749, 937, 664], "highest_filled_Kohn–Sham_level_with_over_8%_on_H,_where_near_or_over_the_valence_edge_eV": {"HSE06": -2.01, "DD-PBE0": -2.74, "HISS": -2.87, "HSE06, relaxed": -2.08}, "formation_energy_eV": {"r²SCAN": 1.28, "HSE06": 1.08, "DD-PBE0": 0.75, "HISS": 0.56, "HSE06, relaxed": 1.05}, "of_which_the_images'_correction_in_r²SCAN_eV": 0.11, "to_add_for_a_free_energy_eV": {"for its H, against 0.05 bar of H₂": {"100 °C": 0.32, "250 °C": 0.44}}}, {"charge": "−1", "searched_as": "a hydroxyl beside two trapped electrons", "starting_structures": "94, of which 69 gave electrons to the conduction band, 4 trapped their charge elsewhere in the film and 3 went to another place or bonding", "hydrogen_is": "a hydroxyl", "hydrogen": [{"nearest_O_Å": 0.975, "next_O_Å": 2.14, "between_those_O_Å": 2.77, "nearest_O's_metals": "In at 2.15 Å (5 O), In at 2.34 Å (6 O), In at 2.37 Å (6 O)", "Bader_charge_e": 0.59}], "trapped_electrons": {"of_the_highest_filled_level": "In with 3 O has 20% (and gains 0.69 e), In with 4 O has 14% (and gains 0.40 e)", "closest_of_those_metals": "In–In at 2.66 Å, against 3.37 in the perfect film"}, "from_the_chosen_site_Å": 2.77, "film's_change": {"furthest_move": "In by 1.75 Å", "move_over_0.5_Å": "1 In and 2 O", "bonds_broken": "4 In–O", "bonds_made": "2 In–O"}, "atoms_within_3.5_Å_xyz": "H 0.00 0.00 0.00; O 0.58 -0.66 -0.41; O -1.96 0.36 -0.77; O 1.23 0.79 1.97; In 2.37 -0.40 0.75; In -0.88 -0.78 -2.26; O -1.12 -1.47 2.00; In -0.04 -2.70 0.57; In -2.74 -0.39 1.05; O -1.07 -2.67 -1.29; In -0.11 -0.10 3.31; O 0.40 0.61 -3.24; O -1.94 1.09 2.58; O 1.87 -2.38 1.61", "H's_wavenumbers_cm⁻¹": [3588, 864, 827], "trapped_electrons'_Kohn–Sham_level_eV": {"r²SCAN": -0.06, "HSE06": -0.58, "DD-PBE0": -1.26, "HISS": -1.1, "HSE06, relaxed": -0.72}, "formation_energy_eV": {"r²SCAN": 1.34, "HSE06": 0.99, "DD-PBE0": 0.68, "HISS": 0.57, "HSE06, relaxed": 0.95}, "of_which_the_images'_correction_in_r²SCAN_eV": 0.08, "to_add_for_a_free_energy_eV": {"for its H, against 0.05 bar of H₂": {"100 °C": 0.44}}, "relaxed_at_+1,_in_r²SCAN_at_the_lower_cutoff": {"over_the_form_given_at_+1_eV": 0.32, "film's_furthest_atom_from_its_first_place_Å": 1.1}}], "level_(+1/−1)_from_the_conduction_edge_eV": {"r²SCAN": 1.05, "HSE06": 0.84, "DD-PBE0": 0.52, "HISS": 0.43, "HSE06, relaxed": 0.8}, "that_level_with_each_form_at_−1_eV": {"searched as H⁻ on metal": {"r²SCAN": 1.05, "HSE06": 0.88, "DD-PBE0": 0.55, "HISS": 0.43, "HSE06, relaxed": 0.85}, "searched as a hydroxyl beside two trapped electrons": {"r²SCAN": 1.08, "HSE06": 0.84, "DD-PBE0": 0.52, "HISS": 0.44, "HSE06, relaxed": 0.8}}, "that_level_with_the_lower_forms_one_hop_away_eV": {"r²SCAN": 1.19, "HSE06": 0.99, "DD-PBE0": 0.67, "HISS": 0.61, "HSE06, relaxed": 0.95}, "stable_charge_at_the_conduction_edge,_before_any_hop": {"r²SCAN": "+1", "HSE06": "+1", "DD-PBE0": "+1", "HISS": "+1", "HSE06, relaxed": "+1"}, "those_methods_agree_on_it": true, "notes": ["In the second form at −1, in r²SCAN, the highest filled level lies over the conduction edge or within 0.3 eV of it, so in a larger cell the band may take its electrons.", "In the second form at −1, a start whose charge was trapped further off, and so doesn't count as this defect's, lay 0.6 eV lower in the search.", "In the second form at −1, the film doesn't go back once the defect is undone, but in r²SCAN stays 0.44 eV over where it began."], "note_on_the_runs": "A run of rough relaxations has up to four, with the time of all and the steps of the longest.", "run_times": ["rough r²SCAN relaxations of a search, in our DFT code, 32 runs (180 to 181 atoms): 67 to 707 s each on 8 vCPUs (AMD EPYC).", "relaxations with a learned potential, and not DFT, 2 runs (181 atoms): 8 s each on one shared H100.", "r²SCAN relaxation and single point, in our DFT code, 4 runs (180 to 181 atoms): 192 to 651 s each on 8 vCPUs (AMD EPYC, Intel Xeon).", "single points in HSE06, DD-PBE0, HISS, with the search for lower states, in our DFT code, 3 runs (180 to 181 atoms): 38 to 51 s each on one H200.", "HSE06 relaxation and single point, in our DFT code, 3 runs (180 to 181 atoms): 22 to 26 s each on one H200.", "r²SCAN force constants by finite differences, in our DFT code, 3 runs (181 atoms): 194 to 437 s each on 8 vCPUs (AMD EPYC).", "the molecule H₂ in each method, in our DFT code (2 atoms): 44 s on one H200.", "rough r²SCAN relaxations of a search, in our DFT code, 26 runs (180 to 181 atoms): 205 to 2,251 s each on 4 vCPUs (AMD EPYC, Intel Xeon).", "single points in HSE06, DD-PBE0, HISS, with the search for lower states, in our DFT code (181 atoms): 2,350 s on 16 vCPUs (Intel Xeon).", "HSE06 relaxation and single point, in our DFT code (181 atoms): 1,856 s on 16 vCPUs (Intel Xeon).", "r²SCAN relaxation and single point, in our DFT code (180 atoms): 12 s on one H200.", "single points in r²SCAN, HSE06, DD-PBE0, HISS, with the search for lower states, in our DFT code (180 atoms): 145 s on one H200.", "single points in HSE06, with the search for lower states, in our DFT code (180 atoms): 40 s on one H200."]}